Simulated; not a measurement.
{"material": "Fm-3m DyH₂(110) on Fm-3m ScB₁₂(110)", "family": "joints between two conductors", "design": {"substrate": "ScB12", "film": "DyH2", "fit": 1}, "method": "One abrupt interface between two stoichiometric slabs in vacuum, at 0 K, with the film strained to the substrate. Indices are on the axes of each space group's standard setting. Each crystal was relaxed beforehand in r²SCAN+rVV10 in VASP. The learned potential PET-MAD ranked its faces and endings, and with D3 chose the arrangement, and but for magnetic metals and some other magnets set the film's thinning and inner displacements and each slab's far face, which DFT holds as they are. r²SCAN+rVV10 in our DFT code (PAW, 480 eV, dipole correction) relaxed up to 6 Å on each side of the interface, and the same atoms of each slab alone, for up to three pairs of endings. The values are those of the pair with the highest work of separation less the cost of its two cuts, which is the potential's less what the bare slabs gain in DFT.", "check_against_measurements": {"summary": "The works were compared with published values for 30 pairs. The 6 pairs of solid elements, whose values rest on estimated surface energies, were 0.27 J/m² off (root mean square), but the 24 of a metal on a carbide, nitride or boride, mostly measured as liquid drops and then raised by 28% (the median by which the solid metals' calculated surface energies exceed their liquids' measured surface tensions), were 1.3 J/m² too high on average, and their differences hardly beat predicting none (1.15 against 1.26 J/m²). The work functions of 41 faces, nearly all of elements, were 0.31 eV off, and 0.11 eV too low on average. Works between other compounds, and the distance, are unchecked. About a fifth of the library was added after this comparison: most of its magnets, ordered alloys and semimetals, every crystal of over 24 atoms, and those with Pr, Nd or a noble gas.", "properties": {"work of separation": {"bar": "missed, with an error in a change of 1.18 J/m², against a bar of 0.45 and 1.44 for predicting no change", "least_change_taken_as_resolved": "1.45 J/m²"}, "contact potential": {"bar": "missed, with an error in a change of 0.41 eV, against a bar of 0.30 and 0.82 for predicting no change", "least_change_taken_as_resolved": "0.45 eV"}}}, "known_limit": "Where our DFT code holds a lanthanide's 4f shell in the core, it uses pslibrary's PAW files with an added f projector. That projector was set by agreement with VASP, so a repeat in VASP isn't wholly independent.", "warnings": ["The 4f electrons of Dy are held in the core, as for a trivalent atom, by pslibrary's PAW files with an added f projector that was set by agreement with VASP.", "Nothing tests how far the two crystals would react in time, or whether this interface could be grown. Other faces, endings or oxygen contents can give very different values."], "caution": "Some of these results are doubtful; see the notes after them.", "substrate": {"formula": "ScB12", "space_group": "Fm-3m", "lattice_lengths_A": [7.398, 7.398, 7.398], "face": "(110)", "cells_in_the_ending": 1, "outer_planes_before_relaxing": "ScB₂, B₅ at 0.9 Å, B₅ at 1.7 Å, ScB₂ at 2.6 Å", "on_the_relaxed_bare_face": "each element's outermost atom lies at a depth of 0.0 Å for Sc and 0.2 Å for B", "bare_work_function_eV": 3.92}, "film": {"formula": "DyH2", "space_group": "Fm-3m", "lattice_lengths_A": [5.168, 5.168, 5.168], "face": "(110)", "cells_in_the_ending": 1, "outer_planes_before_relaxing": "DyH₂, DyH₂ at 1.8 Å", "on_the_relaxed_bare_face": "each element's outermost atom lies at a depth of 0.0 Å for H and 0.3 Å for Dy", "note": "The lattice lengths are the unstrained crystal's, and the bare levels the strained film's.", "bare_work_function_eV": 1.84}, "fit": "2 cells of DyH₂(110) on 1 of ScB₁₂(110), with [001] along [1-10], in 38.7 Å² and 94 atoms; the film is strained by +1.2% and +1.2% in the plane and −0.4% along its normal", "values": {"work_of_separation_J_per_m2": 3.39, "shortest_distance_across_A": 1.28, "contact_potential_eV": -2.08}, "standard_errors": {}, "definitions": {"work_of_separation_J_per_m2": "The energy to part the interface into two relaxed slabs, with the film still strained.", "shortest_distance_across_A": "The shortest distance between an atom of the substrate and one of the film.", "contact_potential_eV": "The film's work function less the substrate's, on the bare faces that join."}, "search": ["the learned potential PET-MAD, with D3's dispersion, relaxed 32 placings of 2 pairs of endings, and has a work of separation of 3.75 J/m² for this one", "ScB₁₂ ends, before relaxing and in one cell of its face, in ScB₂, B₅ at 0.9 Å, B₅ at 1.7 Å, ScB₂ at 2.6 Å", "DyH₂ ends, before relaxing and in one cell of its face, in DyH₂, DyH₂ at 1.8 Å", "the potential has no spin, and was given Y in place of Dy"], "other_endings": ["in the same DFT with ScB₁₂ ending in B₅, B₅ at 0.9 Å, ScB₂ at 1.8 Å, B₅ at 2.6 Å, which ranks 0.55 J/m² behind: contact potential −3.52 eV and work of separation 2.74 J/m², with a bare work function of 5.36 eV for ScB₁₂ and H–B nearest across (its joined cell's furthest atom, of H, moved 1.69 Å; less sure, for a rearranged joined cell)"], "bonding": "shortest distance across 1.28 Å (H–B, the film's atom first); contacts within 1.17 times their covalent radii and 0.7 Å of both atoms' shortest: H–B 2.6 per nm² at 1.28 Å, H–Sc 5.2 per nm² at 2.00–2.03 Å, Dy–B 31.0 per nm² at 2.59–2.98 Å", "structure": {"cell_A": [[5.231, 0.0, 0.0], [0.0, 7.398, 0.0], [0.0, 0.0, 34.56]], "symbols": "B B B B B B B B B B Sc B B B B B B B B B B B B Sc B B B B B B B B B B B B Sc B B B B B B B B B B B B Sc B B Dy H H Dy H H Dy H H Dy H H Dy H H Dy H H Dy H H Dy H H Dy H H Dy H H Dy H H Dy H H Dy H H Dy H H", "substrate_atoms": 52, "positions_from_the_learned_potential_A": [[3.07, 7.4, 6.51], [4.29, 2.86, 6.52], [0.62, 5.24, 6.54], [4.29, 4.54, 6.51], [0.63, 2.18, 6.55], [3.46, 1.48, 7.15], [1.66, 6.46, 6.9], [3.45, 5.92, 7.15], [1.66, 0.95, 6.9], [0.4, 3.71, 7.21], [2.59, 3.7, 8.23], [4.25, 7.4, 7.88], [0.72, 0.0, 8.01], [0.18, 3.7, 8.94], [1.71, 6.2, 8.88], [3.46, 1.33, 8.91], [1.71, 1.2, 8.89], [3.47, 6.07, 8.91], [0.89, 5.02, 9.79], [4.35, 2.5, 9.74], [0.89, 2.38, 9.79], [4.35, 4.9, 9.75], [2.7, 7.4, 9.76], [0.0, 0.0, 10.64], [1.77, 3.7, 10.64], [3.46, 3.7, 10.64], [2.64, 7.4, 11.46], [4.39, 2.49, 11.53], [0.92, 4.98, 11.54], [4.39, 4.91, 11.54], [0.93, 2.42, 11.54], [3.51, 1.27, 12.29], [1.75, 6.14, 12.42], [3.51, 6.12, 12.29], [1.75, 1.26, 12.42], [0.16, 3.7, 12.45], [2.69, 3.7, 13.05], [4.28, 7.4, 13.25], [0.76, 7.4, 13.2], [0.3, 3.7, 14.2], [1.63, 6.33, 14.26], [3.4, 1.39, 14.02], [1.63, 1.07, 14.26], [3.4, 6.01, 14.02], [0.7, 5.11, 15.19], [4.26, 2.59, 14.92], [0.7, 2.28, 15.19], [4.26, 4.81, 14.92], [2.86, 7.4, 14.9], [5.11, 7.39, 15.55], [1.54, 3.7, 15.67], [3.32, 3.7, 15.84], [2.57, 5.53, 27.74], [3.8, 7.38, 28.05], [1.34, 7.39, 28.05], [5.19, 7.38, 26.15], [1.24, 5.54, 26.09], [3.91, 5.54, 26.09], [2.57, 5.54, 24.26], [3.89, 7.39, 24.27], [1.25, 7.39, 24.27], [5.19, 7.39, 22.44], [1.25, 5.54, 22.44], [3.89, 5.54, 22.44], [2.58, 5.47, 20.57], [3.82, 7.39, 20.66], [1.34, 7.39, 20.67], [5.2, 7.39, 18.93], [1.25, 5.61, 18.78], [3.95, 5.51, 18.78], [2.58, 5.73, 16.87], [3.99, 7.4, 17.24], [1.17, 7.4, 17.15], [2.57, 1.83, 27.74], [3.8, 3.68, 28.05], [1.34, 3.69, 28.05], [5.19, 3.69, 26.15], [1.24, 1.84, 26.09], [3.91, 1.84, 26.09], [2.57, 1.84, 24.26], [3.89, 3.69, 24.27], [1.25, 3.69, 24.27], [5.19, 3.69, 22.44], [1.25, 1.84, 22.44], [3.89, 1.84, 22.44], [2.58, 1.91, 20.56], [3.98, 3.69, 20.57], [1.18, 3.69, 20.66], [0.1, 3.69, 18.68], [1.24, 1.77, 18.78], [3.96, 1.87, 18.78], [2.58, 1.66, 16.88], [3.65, 3.7, 17.08], [2.32, 3.68, 18.99]], "relaxed_positions_A": [[3.07, 7.4, 6.51], [4.29, 2.86, 6.52], [0.62, 5.24, 6.54], [4.29, 4.54, 6.51], [0.63, 2.18, 6.55], [3.46, 1.48, 7.15], [1.66, 6.46, 6.9], [3.45, 5.92, 7.15], [1.66, 0.95, 6.9], [0.4, 3.71, 7.21], [2.59, 3.7, 8.23], [4.25, 7.4, 7.88], [0.72, 0.0, 8.01], [0.18, 3.7, 8.94], [1.71, 6.2, 8.88], [3.46, 1.33, 8.91], [1.71, 1.2, 8.89], [3.47, 6.07, 8.91], [0.89, 5.02, 9.79], [4.35, 2.5, 9.74], [0.89, 2.38, 9.79], [4.35, 4.9, 9.75], [2.7, 7.4, 9.76], [0.0, 0.0, 10.64], [1.77, 3.7, 10.64], [3.46, 3.7, 10.64], [2.66, 7.4, 11.45], [4.38, 2.49, 11.54], [0.92, 4.97, 11.56], [4.38, 4.91, 11.54], [0.93, 2.43, 11.56], [3.5, 1.28, 12.3], [1.74, 6.16, 12.41], [3.5, 6.12, 12.3], [1.74, 1.24, 12.42], [0.14, 3.7, 12.48], [2.66, 3.7, 13.07], [4.27, 7.4, 13.28], [0.73, 7.4, 13.22], [0.25, 3.7, 14.23], [1.63, 6.35, 14.27], [3.39, 1.38, 14.03], [1.63, 1.05, 14.27], [3.39, 6.01, 14.03], [0.7, 5.1, 15.21], [4.24, 2.55, 14.96], [0.7, 2.29, 15.21], [4.24, 4.85, 14.96], [2.86, 7.4, 14.91], [5.09, 7.4, 15.56], [1.54, 3.7, 15.67], [3.38, 3.7, 15.88], [2.58, 5.53, 27.7], [3.81, 7.38, 28.01], [1.35, 7.39, 28.02], [5.19, 7.39, 26.12], [1.24, 5.54, 26.06], [3.91, 5.54, 26.06], [2.58, 5.54, 24.22], [3.9, 7.39, 24.24], [1.26, 7.39, 24.24], [5.19, 7.39, 22.41], [1.26, 5.54, 22.41], [3.89, 5.54, 22.41], [2.57, 5.48, 20.54], [3.82, 7.39, 20.65], [1.36, 7.39, 20.67], [5.21, 7.39, 18.96], [1.22, 5.61, 18.76], [3.95, 5.53, 18.76], [2.6, 5.74, 16.88], [4.02, 7.4, 17.25], [1.15, 7.4, 17.13], [2.58, 1.84, 27.7], [3.81, 3.69, 28.01], [1.35, 3.69, 28.02], [5.19, 3.69, 26.12], [1.24, 1.84, 26.06], [3.91, 1.84, 26.06], [2.58, 1.84, 24.22], [3.9, 3.7, 24.24], [1.26, 3.7, 24.24], [5.19, 3.69, 22.41], [1.26, 1.85, 22.41], [3.89, 1.85, 22.41], [2.57, 1.91, 20.54], [3.97, 3.69, 20.55], [1.18, 3.69, 20.62], [0.07, 3.7, 18.7], [1.22, 1.78, 18.76], [3.95, 1.86, 18.76], [2.6, 1.66, 16.88], [3.64, 3.7, 17.13], [2.33, 3.69, 18.91]], "largest_force_eV_per_A": 0.016}, "notes_on_the_results": {"warnings": ["ScB₁₂ has few states at its Fermi level, which its faces, strain or doping can therefore move, and it's calculated without spin–orbit coupling.", "The joined cell has rearranged, moving an atom of H in DyH₂ by 2.2 Å, and another search could end elsewhere."]}, "run_times": ["structure search with the learned potential PET-MAD and D3 (94 atoms): 297 s on 16 vCPUs (AMD EPYC).", "r²SCAN+rVV10 relaxation of a slab in our DFT code, 5 runs (42 to 94 atoms): 40 to 103 s each on 16 vCPUs (AMD EPYC, Intel Xeon).", "r²SCAN+rVV10 single point of a slab in our DFT code, 5 runs (42 to 94 atoms): 81 to 307 s each on 16 vCPUs (AMD EPYC, Intel Xeon)."]}